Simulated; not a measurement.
{"formula": "HfCuAuZn", "space_group": "F-43m", "property": "relaxed structure and formation energy", "method": {"name": "r²SCAN", "program": "our DFT code", "known_error": "On alloys and other crystals with few anions or none in our tests, it missed measured formation enthalpies by 0.05 eV per atom and volumes by 1.5% on average. Its competing phases and elements may have used any of our builds. Put on one zero, their energies agreed within 0.13 meV per atom in nine of ten, but about one magnetic run in fifty ended in another state."}, "notes": ["A learned potential took the relaxation's first steps, and DFT finished it. No distortion of lower symmetry was looked for, except any that an order of spins or orbitals brings, so the crystal may be unstable against one.", "The values with spin–orbit coupling rest on a further run, with no atom moved. All the others leave it out. In our tests on six compounds, our DFT code and VASP differed by 0.01 eV per atom on average in the coupling's effect on the formation energy.", "The hull is built from a list of measured and predicted phases of these elements, in the same method. Most of those were relaxed by a learned potential and then loosely by DFT, which in a few left the potential's cell as it was.", "In our tests the cohesive energies of 22 transition metals missed by 0.4 eV per atom on average, and a compound carries its elements' errors in proportion.", "The states at the Fermi level are averaged over about 0.1 eV.", "The formation energy is relative to hcp Hf, fcc Cu, fcc Au and hcp Zn.", "Our list of phases has no other structure of this formula, so none was compared."], "values": {"formation_energy_eV_per_atom": -0.323, "energy_above_hull_meV_per_atom": 54, "cohesive_energy_eV_per_atom": 4.11, "band_gap_eV": 0.0, "states_at_fermi_level_per_eV_per_atom": 0.34, "unenhanced_sommerfeld_coefficient_mJ_per_K2_per_mol_of_atoms": 0.8, "density_g_per_cm3": 13.08, "volume_Å3_per_atom": 16.01, "magnetic_order": "none", "formation_energy_with_spin_orbit_eV_per_atom": -0.345, "band_gap_with_spin_orbit_eV": 0.0, "states_at_fermi_level_with_spin_orbit_per_eV_per_atom": 0.35, "dimensions_of_bonding": 3, "is_polar": false, "nearest_neighbours_Å": {"Cu–Zn": 2.75, "Hf–Au": 2.75, "Hf–Cu": 2.75}, "neighbours": {"Hf": "4 Cu at 2.75 Å, 4 Au at 2.75 Å and 6 Zn at 3.18 Å", "Cu": "4 Hf at 2.75 Å, 4 Zn at 2.75 Å and 6 Au at 3.18 Å", "Au": "4 Hf at 2.75 Å, 4 Zn at 2.75 Å and 6 Cu at 3.18 Å", "Zn": "4 Cu at 2.75 Å, 4 Au at 2.75 Å and 6 Hf at 3.18 Å"}, "lowest_mixture_of_other_formulas": [{"formula": "HfAuZn", "space_group": "P-62m", "share_of_atoms": 0.588, "formation_energy_eV_per_atom": -0.469, "structure_is_from": "OQMD"}, {"formula": "HfCu4Au", "space_group": "F-43m", "share_of_atoms": 0.324, "formation_energy_eV_per_atom": -0.281, "structure_is_from": "OQMD"}, {"formula": "Cu5Zn8", "space_group": "I-43m", "share_of_atoms": 0.088, "formation_energy_eV_per_atom": -0.126, "structure_is_from": "the Materials Project"}], "energy_above_that_mixture_meV_per_atom": 54}, "structure": {"cell": {"a": 6.35}, "sites": [["Hf", "4a", 0, 0, 0], ["Cu", "4c", 0.25, 0.25, 0.25], ["Au", "4d", 0.75, 0.75, 0.75], ["Zn", "4b", 0.5, 0.5, 0.5]], "relaxed_in": "r²SCAN", "before_relaxation": {"source": "a calculated one from the Alexandria database", "space_group": "F-43m", "cell": {"a": 6.413}, "sites": [["Hf", "4a", 0, 0, 0], ["Cu", "4c", 0.25, 0.25, 0.25], ["Au", "4d", 0.75, 0.75, 0.75], ["Zn", "4b", 0.5, 0.5, 0.5]]}}, "notes_on_the_results": {"notes": ["No lower state came from starting with parallel spins."]}, "run_times": {"relaxation_and_ground_state": ["The learned potential PET-MAD, first guess at the structure, which DFT may not use (4 atoms): 22 s on 4 vCPUs (AMD EPYC).", "Our DFT code, r²SCAN single point, 4 runs (4 atoms): from 5 s (8×8×8 k-mesh, light settings) to 10 s (8×8×8 k-mesh, spin-polarised, light settings) on 4 vCPUs (AMD EPYC), summing to 31 s.", "Our DFT code, r²SCAN relaxation, 2 runs (4 atoms, 4 steps): 9 s (9×9×9 k-mesh) and 18 s (15×15×15 k-mesh) on 4 vCPUs (AMD EPYC).", "Our DFT code, r²SCAN single point with band energies (4 atoms, 9×9×9 k-mesh, bands at 132 k-points): 12 s on 4 vCPUs (AMD EPYC).", "Our DFT code, r²SCAN single point with density of states (4 atoms, 13×13×13 k-mesh): 14 s on 4 vCPUs (AMD EPYC).", "Our DFT code, r²SCAN+SOC single point with density of states (4 atoms, 13×13×13 k-mesh): 16 s on 16 vCPUs (AMD EPYC).", "Together these used 11 vCPU-minutes."]}}